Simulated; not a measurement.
{"formula": "KV5Se8", "space_group": "Cm", "property": "effective masses", "method": {"name": "r²SCAN without spin–orbit coupling or phonons, as the bare bands' conductivity masses, averaged over each edge's carriers at 300 K", "program": "The DFT code and BoltzTraP2 26.3.1", "known_error": "We have no test on magnets or on bands as narrow as its holes', whose masses depend strongly on the functional, and whose real carriers often hop as small polarons."}, "notes": ["A carrier's mass is the harmonic mean over directions.", "The distance to the next band is the least at one k-point, among the states within 0.1 eV of the edge.", "A density-of-states mass is that of one band with both spins which would hold as many carriers.", "The moments are held in their order, which a real crystal may have lost at 300 K. Another order, even of nearly the same energy, can halve or double a heavy mass.", "Coordinates of k are in the reciprocal axes of the conventional cell.", "The remaining notes are on the crystal's structure and ground state.", "r²SCAN can choose the wrong magnetic order, or give one to a crystal that really has none."], "caution": "Some of these results are doubtful; see the notes after them.", "structure": {"cell": {"a": 18.821, "b": 3.675, "c": 8.963, "beta": 105.25}, "sites": [["K", "2a", 0, 0, 0], ["V", "2a", 0.1523, 0, 0.4875], ["V", "2a", 0.2192, 0, 0.8636], ["V", "2a", 0.5132, 0, 0.5004], ["V", "2a", 0.7951, 0, 0.1615], ["V", "2a", 0.8468, 0, 0.5268], ["Se", "2a", 0.0799, 0, 0.6773], ["Se", "2a", 0.2631, 0, 0.3493], ["Se", "2a", 0.3443, 0, 0.0199], ["Se", "2a", 0.4224, 0, 0.6832], ["Se", "2a", 0.5884, 0, 0.3127], ["Se", "2a", 0.6689, 0, 0.999], ["Se", "2a", 0.7409, 0, 0.6658], ["Se", "2a", 0.9305, 0, 0.3495]], "relaxed_in": "r²SCAN", "starting_structure": "a calculated one from the Materials Project"}, "values": {"electron_mass_mₑ": 3.0, "electron_masses_by_direction_mₑ": {"at 10° from the normal to the bc plane": 1.9, "at 10° from c": 2.8, "along b": 7.8}, "electron_density_of_states_mass_mₑ": 1.9, "effective_density_of_conduction_states_at_300_K_per_cm3": 6.4e+19, "conduction_bottom_at": "zone-boundary point k = (1, 0, 0)", "distance_to_the_next_conduction_band_of_its_spin_eV": 0.08, "distance_to_the_conduction_bottom_of_the_other_spin_eV": 0.49, "hole_mass_mₑ": 7.4, "hole_masses_by_direction_mₑ": {"along b": 5.1, "along [10−1]": 7.0, "at 22° from the normal to the ab plane": 15}, "hole_density_of_states_mass_mₑ": 6.3, "effective_density_of_valence_states_at_300_K_per_cm3": 3.9e+20, "valence_top_at": "zone-boundary point k = (1, 0, 0)", "distance_to_the_next_valence_band_of_its_spin_eV": 0.06, "distance_to_the_valence_top_of_the_other_spin_eV": 0.42}, "ground_state": {"method": "r²SCAN", "program": "dft", "energy_above_hull_meV_per_atom": 0, "magnetic_order": "ferromagnetic", "kind_of_order_is_decided_in_this_method": false}, "notes_on_the_results": {"notes": ["HSE06 puts the valence top at zone-boundary point k = (0, 0, 0.5), so the holes' masses may differ from these.", "The gap of these bands, 0.22 eV, is well under HSE06's, 0.86, but HSE06 can overstate the gaps of such compounds, so either may be the nearer.", "The real crystal may be a metal, without these band edges.", "The remaining notes are on the crystal's structure and ground state.", "The crystal's relaxation began in space group C2/m with 14 atoms in the primitive cell, and didn't keep that symmetry.", "The magnetic order is undecided, since an order that lay near or below parallel spins in rougher runs has no final run on this structure.", "Calculated moments can open a gap as narrow as this crystal's in one that is really a metal, as r²SCAN's do in TaSe₂, though a real gap may also be wider."]}, "run_times": {"this_property": ["r²SCAN single point with band energies, 6 runs (14 atoms, 432 k-points, spin-polarised): from 76 s (bands at 1 k-point) to 3.0 min (bands at 320 k-points) on 16 vCPUs (AMD EPYC), summing to 13 min.", "BoltzTraP2, band interpolation and Boltzmann transport (14 atoms, 14 bands, 535 irreducible k-points): 10 s on 4 vCPUs (AMD EPYC).", "Together these used 3.5 vCPU-hours."]}}